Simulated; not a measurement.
{"formula": "Sc2MgAg2Au2In", "space_group": "P-4m2", "property": "plasma frequency and Fermi velocity", "method": {"name": "r²SCAN", "program": "The DFT code and BoltzTraP2 26.3.1", "known_error": "In our tests on 28 metals, its plasma frequencies missed the measured ones by 13% in the median and were mostly too high, most of all in the magnets Fe and FeSn, at 1.7 and 2.6 times the measured."}, "notes": ["BoltzTraP2 interpolated the bands from 330 irreducible k-points. The sums over the Fermi surface are at 300 K, without spin–orbit coupling. The plasma frequency is Drude's, unscreened. All electrons are taken to have one mean free path λ, which isn't calculated. Correlations that make electrons heavier are left out."], "values": {"plasma_frequency_eV": 4.84, "rms_fermi_velocity_1e5_m_per_s": 6.1, "resistivity_times_mean_free_path_1e-16_ohm_m2": 13.5, "lowest_plasma_frequency_eV": 4.73, "highest_plasma_frequency_eV": 5.05, "resistivity_times_mean_free_path_along_best_axis_1e-16_ohm_m2": 12.9, "resistivity_times_mean_free_path_along_worst_axis_1e-16_ohm_m2": 13.9}, "structure": {"cell": {"a": 4.71, "c": 6.775}, "sites": [["Sc", "1a", 0, 0, 0], ["Sc", "1c", 0.5, 0.5, 0.5], ["Mg", "1b", 0.5, 0.5, 0], ["Ag", "2g", 0, 0.5, 0.2439], ["Au", "2g", 0, 0.5, 0.7641], ["In", "1d", 0, 0, 0.5]], "relaxed_in": "r²SCAN", "starting_structure": "a calculated one from the Open Quantum Materials Database"}, "ground_state": {"method": "r²SCAN", "program": "dft", "energy_above_hull_meV_per_atom": 35, "magnetic_order": "none"}, "notes_on_the_results": {"notes": ["The plasma frequency is 4.73 eV in the ab plane and 5.05 along c, with a root mean square of 4.84. On their own k-mesh, these sums have 0.45 states per eV and atom at the Fermi level.", "The resistivity times λ is 13.9 × 10⁻¹⁶ Ω m² in the ab plane and 12.9 along c, with a harmonic mean of 13.5."]}, "run_times": {"this_property": ["r²SCAN single point with band energies, 2 runs (8 atoms, 294 k-points): 21 s (bands at 60 k-points) and 30 s (bands at 144 k-points) on 4 vCPUs (AMD EPYC).", "r²SCAN single point with band energies, 3 runs (8 atoms, 294 k-points): from 14 s (bands at 330 k-points) to 22 s (bands at 320 k-points) on 16 vCPUs (AMD EPYC), summing to 56 s.", "BoltzTraP2, band interpolation and Boltzmann transport, 3 runs (8 atoms, 6 bands): from 9 s (60 irreducible k-points) to 10 s (330 irreducible k-points) on 4 vCPUs (AMD EPYC), summing to 29 s.", "Together these used 20 vCPU-minutes."]}}